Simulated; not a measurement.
{"formula": "Ag2CuMgF6", "space_group": "P2_1/c", "property": "infrared spectrum", "method": {"name": "r²SCAN, from the harmonic vibrations at Γ and the Born charges, with those charges from Berry phases, and with the electronic permittivity in HSE06", "program": "dft", "known_error": "In our tests of r²SCAN on 200 measured infrared and Raman lines of 41 crystals, half of the frequencies were within 1.6% and nine in ten within 7%, soft ones worst, but no intensity was compared with a measurement; none of those tests was on a magnet."}, "notes": ["In our tests HSE06's electronic permittivity was 5% below the measured one in MnO, and 7 to 25% below PBEsol+U's in four oxides.", "By symmetry, the optical modes are 12Ag + 12Bg, seen in Raman spectra alone; and 17Au + 16Bu, seen in infrared spectra alone.", "Only a few kinds of bond are examined in naming a mode's motion, so it may also stretch others.", "The lines are at their harmonic, transverse frequencies. Stability away from Γ wasn't calculated. Intensities are areas, averaged over directions and for a mole of the formula as it's written. A relative one has the largest as 100, and is null where symmetry forbids the line. Brackets give the direction of the field that is absorbed. Only the main shares of the kinetic energy are given.", "The remaining notes are on the crystal's structure and ground state.", "r²SCAN can choose the wrong magnetic order, or give one to a crystal that really has none."], "caution": "Some of these results are doubtful; see the notes after them.", "structure": {"cell": {"a": 5.639, "b": 5.658, "c": 9.414, "beta": 126.23}, "sites": [["Ag", "4e", 0.2569, 0.0283, 0.7504], ["Cu", "2a", 0, 0, 0], ["Mg", "2d", 0.5, 0, 0.5], ["F", "4e", 0.1702, 0.011, 0.2428], ["F", "4e", 0.2635, 0.7103, 0.0386], ["F", "4e", 0.3282, 0.2238, 0.0366]], "relaxed_in": "r²SCAN", "starting_structure": "a calculated one from the Alexandria database"}, "values": {"infrared_active_lines": 33, "strongest_line_cm-1": 513, "its_intensity_km_per_mol": 329, "total_intensity_km_per_mol": 2265, "highest_polar_longitudinal_frequency_cm-1": 581, "lines": [{"frequency_cm-1": 31, "symmetry": "Bg", "relative_intensity": null, "raman_active": true, "kinetic_energy": "F 94%"}, {"frequency_cm-1": 45, "symmetry": "Ag", "relative_intensity": null, "raman_active": true, "kinetic_energy": "F 63%, Ag 37%"}, {"frequency_cm-1": 60, "symmetry": "Au (∥ b)", "relative_intensity": 0, "raman_active": false, "kinetic_energy": "Ag 88%"}, {"frequency_cm-1": 64, "symmetry": "Bu (⊥ b)", "relative_intensity": 1, "raman_active": false, "kinetic_energy": "Ag 88%"}, {"frequency_cm-1": 66, "symmetry": "Ag", "relative_intensity": null, "raman_active": true, "kinetic_energy": "Ag 74%, F 26%"}, {"frequency_cm-1": 66, "symmetry": "Bg", "relative_intensity": null, "raman_active": true, "kinetic_energy": "F 65%, Ag 35%"}, {"frequency_cm-1": 69, "symmetry": "Au (∥ b)", "relative_intensity": 4, "raman_active": false, "kinetic_energy": "Ag 85%"}, {"frequency_cm-1": 70, "symmetry": "Bg", "relative_intensity": null, "raman_active": true, "kinetic_energy": "Ag 94%"}, {"frequency_cm-1": 80, "symmetry": "Ag", "relative_intensity": null, "raman_active": true, "kinetic_energy": "Ag 98%"}, {"frequency_cm-1": 89, "symmetry": "Bg", "relative_intensity": null, "raman_active": true, "kinetic_energy": "Ag 95%"}, {"frequency_cm-1": 96, "symmetry": "Bu (⊥ b)", "relative_intensity": 16, "raman_active": false, "kinetic_energy": "F 50%, Ag 28%, Cu 17%"}, {"frequency_cm-1": 101, "symmetry": "Ag", "relative_intensity": null, "raman_active": true, "kinetic_energy": "Ag 83%, F 17%"}, {"frequency_cm-1": 106, "symmetry": "Au (∥ b)", "relative_intensity": 8, "raman_active": false, "kinetic_energy": "Ag 42%, F 30%, Cu 23%"}, {"frequency_cm-1": 108, "symmetry": "Bg", "relative_intensity": null, "raman_active": true, "kinetic_energy": "Ag 57%, F 43%"}, {"frequency_cm-1": 111, "symmetry": "Au (∥ b)", "relative_intensity": 0, "raman_active": false, "kinetic_energy": "F 60%, Cu 23%"}, {"frequency_cm-1": 112, "symmetry": "Bu (⊥ b)", "relative_intensity": 7, "raman_active": false, "kinetic_energy": "Cu 36%, F 35%, Ag 22%"}, {"frequency_cm-1": 123, "symmetry": "Bu (⊥ b)", "relative_intensity": 10, "raman_active": false, "kinetic_energy": "Ag 38%, F 30%, Cu 24%"}, {"frequency_cm-1": 139, "symmetry": "Ag", "relative_intensity": null, "raman_active": true, "kinetic_energy": "F 99%"}, {"frequency_cm-1": 144, "symmetry": "Au (∥ b)", "relative_intensity": 0, "raman_active": false, "kinetic_energy": "Cu 60%, F 25%, Mg 16%"}, {"frequency_cm-1": 154, "symmetry": "Au (∥ b)", "relative_intensity": 7, "raman_active": false, "kinetic_energy": "F 71%, Cu 18%"}, {"frequency_cm-1": 157, "symmetry": "Bu (⊥ b)", "relative_intensity": 3, "raman_active": false, "kinetic_energy": "F 62%, Cu 28%"}, {"frequency_cm-1": 163, "symmetry": "Bu (⊥ b)", "relative_intensity": 15, "raman_active": false, "kinetic_energy": "F 81%, Cu 18%"}, {"frequency_cm-1": 164, "symmetry": "Au (∥ b)", "relative_intensity": 12, "raman_active": false, "kinetic_energy": "F 75%, Cu 21%"}, {"frequency_cm-1": 165, "symmetry": "Ag", "relative_intensity": null, "raman_active": true, "kinetic_energy": "F 100%"}, {"frequency_cm-1": 190, "symmetry": "Ag", "relative_intensity": null, "raman_active": true, "kinetic_energy": "F 96%"}, {"frequency_cm-1": 190, "symmetry": "Bg", "relative_intensity": null, "raman_active": true, "kinetic_energy": "F 92%"}, {"frequency_cm-1": 198, "symmetry": "Bu (⊥ b)", "relative_intensity": 8, "raman_active": false, "kinetic_energy": "F 78%"}, {"frequency_cm-1": 200, "symmetry": "Bg", "relative_intensity": null, "raman_active": true, "kinetic_energy": "F 98%", "motion": "stretches Cu–F and Mg–F"}, {"frequency_cm-1": 203, "symmetry": "Au (∥ b)", "relative_intensity": 10, "raman_active": false, "kinetic_energy": "F 79%"}, {"frequency_cm-1": 206, "symmetry": "Au (∥ b)", "relative_intensity": 59, "raman_active": false, "kinetic_energy": "F 59%, Cu 41%"}, {"frequency_cm-1": 209, "symmetry": "Ag", "relative_intensity": null, "raman_active": true, "kinetic_energy": "F 100%"}, {"frequency_cm-1": 215, "symmetry": "Bg", "relative_intensity": null, "raman_active": true, "kinetic_energy": "F 97%"}, {"frequency_cm-1": 224, "symmetry": "Bu (⊥ b)", "relative_intensity": 82, "raman_active": false, "kinetic_energy": "F 65%, Cu 33%"}, {"frequency_cm-1": 233, "symmetry": "Au (∥ b)", "relative_intensity": 11, "raman_active": false, "kinetic_energy": "F 78%"}, {"frequency_cm-1": 234, "symmetry": "Bu (⊥ b)", "relative_intensity": 49, "raman_active": false, "kinetic_energy": "F 69%, Cu 24%"}, {"frequency_cm-1": 250, "symmetry": "Au (∥ b)", "relative_intensity": 0, "raman_active": false, "kinetic_energy": "F 76%"}, {"frequency_cm-1": 254, "symmetry": "Bu (⊥ b)", "relative_intensity": 23, "raman_active": false, "kinetic_energy": "F 88%"}, {"frequency_cm-1": 261, "symmetry": "Ag", "relative_intensity": null, "raman_active": true, "kinetic_energy": "F 99%"}, {"frequency_cm-1": 264, "symmetry": "Bg", "relative_intensity": null, "raman_active": true, "kinetic_energy": "F 99%"}, {"frequency_cm-1": 278, "symmetry": "Ag", "relative_intensity": null, "raman_active": true, "kinetic_energy": "F 99%"}, {"frequency_cm-1": 300, "symmetry": "Bg", "relative_intensity": null, "raman_active": true, "kinetic_energy": "F 100%"}, {"frequency_cm-1": 302, "symmetry": "Au (∥ b)", "relative_intensity": 10, "raman_active": false, "kinetic_energy": "Mg 44%, F 42%"}, {"frequency_cm-1": 306, "symmetry": "Bu (⊥ b)", "relative_intensity": 5, "raman_active": false, "kinetic_energy": "F 43%, Mg 35%, Cu 20%", "motion": "stretches Cu–F"}, {"frequency_cm-1": 312, "symmetry": "Bu (⊥ b)", "relative_intensity": 22, "raman_active": false, "kinetic_energy": "Mg 45%, F 44%"}, {"frequency_cm-1": 324, "symmetry": "Au (∥ b)", "relative_intensity": 1, "raman_active": false, "kinetic_energy": "F 51%, Mg 29%, Cu 20%", "motion": "stretches Cu–F"}, {"frequency_cm-1": 354, "symmetry": "Bu (⊥ b)", "relative_intensity": 40, "raman_active": false, "kinetic_energy": "Mg 74%, Cu 19%", "motion": "stretches Mg–F"}, {"frequency_cm-1": 381, "symmetry": "Ag", "relative_intensity": null, "raman_active": true, "kinetic_energy": "F 100%", "motion": "stretches Cu–F and Mg–F"}, {"frequency_cm-1": 397, "symmetry": "Au (∥ b)", "relative_intensity": 0, "raman_active": false, "kinetic_energy": "Mg 64%, F 24%", "motion": "stretches Mg–F"}, {"frequency_cm-1": 450, "symmetry": "Bu (⊥ b)", "relative_intensity": 2, "raman_active": false, "kinetic_energy": "F 53%, Mg 47%", "motion": "stretches Mg–F"}, {"frequency_cm-1": 450, "symmetry": "Au (∥ b)", "relative_intensity": 94, "raman_active": false, "kinetic_energy": "F 56%, Mg 44%", "motion": "stretches Mg–F"}, {"frequency_cm-1": 453, "symmetry": "Bg", "relative_intensity": null, "raman_active": true, "kinetic_energy": "F 100%", "motion": "stretches Cu–F and Mg–F"}, {"frequency_cm-1": 456, "symmetry": "Bu (⊥ b)", "relative_intensity": 86, "raman_active": false, "kinetic_energy": "F 59%, Mg 41%", "motion": "stretches Mg–F"}, {"frequency_cm-1": 457, "symmetry": "Au (∥ b)", "relative_intensity": 3, "raman_active": false, "kinetic_energy": "F 54%, Mg 46%", "motion": "stretches Mg–F"}, {"frequency_cm-1": 499, "symmetry": "Bg", "relative_intensity": null, "raman_active": true, "kinetic_energy": "F 100%", "motion": "stretches Cu–F and Mg–F"}, {"frequency_cm-1": 513, "symmetry": "Bu (⊥ b)", "relative_intensity": 100, "raman_active": false, "kinetic_energy": "F 77%, Cu 19%", "motion": "stretches Cu–F and Mg–F"}, {"frequency_cm-1": 514, "symmetry": "Au (∥ b)", "relative_intensity": 0, "raman_active": false, "kinetic_energy": "F 76%, Cu 22%", "motion": "stretches Cu–F"}, {"frequency_cm-1": 519, "symmetry": "Ag", "relative_intensity": null, "raman_active": true, "kinetic_energy": "F 100%", "motion": "stretches Cu–F and Mg–F"}]}, "ground_state": {"method": "r²SCAN", "program": "dft", "energy_above_hull_meV_per_atom": 20, "magnetic_order": "antiferromagnetic", "kind_of_order_is_decided_in_this_method": false}, "notes_on_the_results": {"notes": ["The second strongest line, at 450 cm⁻¹, is 94% as strong as the strongest, so a small error could make them change places.", "The Born charges, as means over directions and each element's atoms, are 1.41 for Ag, 2.13 for Cu, 2.22 for Mg and −1.20 for F. A line's dipole needn't follow from the mean Born charges, since their principal values run from −1.51 to −0.90 for F.", "The remaining notes are on the crystal's structure and ground state.", "The magnetic order is undecided, since the lowest states are too close to rank with confidence.", "The gap depends on the order: in r²SCAN and on the same k-points, another state, with a net moment of 1.0 μB per formula unit, has a gap that is 0.14 eV narrower.", "Without a U, the gap in r²SCAN of a compound with moments on an open d shell can be several times too narrow."]}, "run_times": {"this_property": ["r²SCAN finite-difference Γ-point phonons with their ground state (20 atoms, 96 k-points, spin-polarised): 20 min on 16 vCPUs (Intel Xeon).", "r²SCAN single point with Berry-phase polarisation, 31 runs (20 atoms, 245 k-points, spin-polarised): 40 s to 3.2 min each on 16 vCPUs, summing to 46 min.", "HSE06 single point (20 atoms, 36 k-points, spin-polarised): 84 s on 16 vCPUs (Intel Xeon).", "HSE06 DFPT permittivity and Born charges with their ground state (20 atoms, 36 k-points, further k-points of its own for the field's response, spin-polarised): 23 min on 32 vCPUs (Intel Xeon).", "Together these used 31 vCPU-hours."]}}